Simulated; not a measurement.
{"material": "amorphous Hf₀.₇In₀.₃O₁.₈₅ on GaN", "family": "amorphous insulators on GaN and silicon carbide", "design": {"channel": "GaN", "host": "Hf", "guest": "In", "share": 0.3, "nitrogen": 0}, "what": "one cell of amorphous Hf₀.₇In₀.₃O₁.₈₅", "formula": "Hf28In12O74", "method": "Quenched from the melt with the learned potential PET-MAD, which also gave the vibrations, and relaxed with its cell in r²SCAN (our DFT code). The gap with vibrations is from one snapshot, so its difference from the gap at rest is noisy. A gap is at Γ. It passes over one filled level for every 20 anions, and up to as many empty ones that are spread over fewer than ten atoms. The optical permittivity is from r²SCAN in VASP.", "check_against_measurements": {"summary": "Barriers for holes were compared with 18 photoemission values from three groups, mostly of simple oxides on GaN. A change of insulator within one group's values was 0.63 eV off, against 1.03 eV for predicting no change, but among the metal oxides alone it was hardly better than predicting no change. Barriers for electrons failed the same check (1.6 eV off, no better than no change), and oxynitrides, the interface's own dipole and the other properties are unchecked.", "properties": {"barrier for holes": {"bar": "missed, with an error in a change of 0.63 eV, where 0.5 was allowed and predicting no change gives 1.03", "least_change_taken_as_resolved": "0.65 eV"}}, "failed": {"barrier for electrons": "an error in a change of 1.63 eV, against a bar of 0.50 and 1.60 for predicting no change"}}, "known_limit": "Against 12 measured cases on GaN and SiC, ten of this method's conduction edges were within about 0.8 eV, as often high as low. MgO's was about 3 eV too low, and that of an oxide of Al and Ti 1.5 eV too high. So a change in the barrier for electrons between insulators was no better than predicting none.", "caveats": ["By our own rule, a cell is partly crystallised if its cations' strongest Bragg peak is over half a perfect crystal's. Glassy ones have 0.15 to 0.4 of it, and some lie between.", "The hybrid's gaps of these glasses can miss those of real films by about 2 eV either way. Silica's is 9.9 eV against a measured 8.9 (Afanas'ev and Stesmans, 2000), and MgO's barriers on GaN are 2.3 eV for holes and 0.1 for electrons, against a measured 1.2 and 2.8 (Supardan and colleagues, 2019)."], "quench_ps": 13.8, "partly_crystallised": false, "density_g_cm3": 8.558, "optical_permittivity_zz": 4.209, "gap_ev": {"r2scan": 3.57, "hse06": 4.568, "dielectric_dependent_pbe0": 5.194, "dielectric_dependent_pbe0_with_vibrations": 4.913}, "cations": {"Hf": {"anions_around": 6.536, "median_bond_angstrom": 2.114}, "In": {"anions_around": 5.917, "median_bond_angstrom": 2.186}}, "largest_force_left_ev_angstrom": 0.02, "structure_from_learned_potential": {"lattice_angstrom": [[11.354, 0.0, 0.0], [0.0, 11.354, 0.0], [0.0, 0.0, 11.354]], "sites_fractional": [["O", 0.4117, 0.0435, 0.7273], ["O", 0.0777, 0.2736, 0.0305], ["O", 0.4587, 0.5507, 0.581], ["O", 0.6449, 0.733, 0.4533], ["Hf", 0.7884, 0.7585, 0.8603], ["Hf", 0.9699, 0.5165, 0.3148], ["Hf", 0.4874, 0.2075, 0.7593], ["Hf", 0.6868, 0.4941, 0.2769], ["O", 0.4957, 0.8622, 0.8972], ["O", 0.951, 0.8479, 0.8122], ["O", 0.0693, 0.6753, 0.6926], ["Hf", 0.5919, 0.9289, 0.1811], ["O", 0.9929, 0.6502, 0.1908], ["O", 0.774, 0.8465, 0.2457], ["O", 0.0623, 0.0316, 0.2763], ["In", 0.8867, 0.9948, 0.1964], ["Hf", 0.2849, 0.5361, 0.507], ["O", 0.2407, 0.5318, 0.6828], ["O", 0.1758, 0.8117, 0.9035], ["Hf", 0.071, 0.2129, 0.2083], ["O", 0.3157, 0.8537, 0.3468], ["Hf", 0.5006, 0.3365, 0.0328], ["O", 0.026, 0.3903, 0.7321], ["Hf", 0.254, 0.8811, 0.5117], ["O", 0.9773, 0.9008, 0.0624], ["O", 0.4201, 0.9567, 0.1425], ["Hf", 0.3576, 0.7292, 0.223], ["O", 0.1943, 0.8921, 0.6884], ["O", 0.5583, 0.7424, 0.684], ["O", 0.9142, 0.4766, 0.4844], ["O", 0.176, 0.3782, 0.539], ["O", 0.7319, 0.9085, 0.7858], ["O", 0.2907, 0.7152, 0.5728], ["Hf", 0.6967, 0.3315, 0.5401], ["O", 0.667, 0.4888, 0.4533], ["O", 0.2192, 0.0458, 0.4431], ["O", 0.888, 0.442, 0.9138], ["O", 0.3184, 0.3686, 0.0967], ["O", 0.544, 0.3721, 0.8284], ["Hf", 0.7452, 0.8858, 0.4328], ["In", 0.7343, 0.2329, 0.1756], ["In", 0.5286, 0.0572, 0.5001], ["O", 0.8458, 0.664, 0.7159], ["In", 0.2271, 0.0744, 0.7271], ["O", 0.9237, 0.9925, 0.6163], ["O", 0.6787, 0.33, 0.0228], ["O", 0.6219, 0.0949, 0.7765], ["O", 0.9428, 0.0823, 0.8474], ["In", 0.9898, 0.3228, 0.5566], ["O", 0.8309, 0.223, 0.5806], ["In", 0.2447, 0.9884, 0.2406], ["Hf", 0.798, 0.0797, 0.7219], ["In", 0.7786, 0.6051, 0.547], ["O", 0.8595, 0.7703, 0.5118], ["O", 0.9057, 0.1748, 0.1618], ["O", 0.6783, 0.9849, 0.5759], ["O", 0.7953, 0.2474, 0.8087], ["Hf", 0.5513, 0.9169, 0.7424], ["Hf", 0.2085, 0.3645, 0.7246], ["O", 0.2533, 0.586, 0.1552], ["In", 0.0945, 0.7167, 0.0551], ["Hf", 0.4827, 0.2898, 0.3131], ["O", 0.9075, 0.6838, 0.9746], ["Hf", 0.8233, 0.7055, 0.1456], ["O", 0.7097, 0.4527, 0.6781], ["O", 0.3846, 0.7109, 0.0385], ["O", 0.0765, 0.8696, 0.489], ["In", 0.972, 0.2692, 0.881], ["O", 0.8616, 0.0121, 0.3858], ["O", 0.2098, 0.1228, 0.1246], ["O", 0.594, 0.9631, 0.3506], ["Hf", 0.2437, 0.2227, 0.9816], ["Hf", 0.0209, 0.0481, 0.4616], ["O", 0.5293, 0.4339, 0.2176], ["O", 0.0682, 0.3983, 0.2249], ["Hf", 0.4874, 0.7182, 0.5175], ["O", 0.2877, 0.3924, 0.8802], ["O", 0.1451, 0.5904, 0.9173], ["O", 0.6503, 0.2742, 0.3634], ["O", 0.4215, 0.204, 0.933], ["Hf", 0.31, 0.5393, 0.9832], ["Hf", 0.23, 0.7066, 0.7542], ["In", 0.9837, 0.5635, 0.818], ["Hf", 0.5628, 0.6792, 0.0209], ["Hf", 0.2455, 0.225, 0.4708], ["Hf", 0.2382, 0.4371, 0.2561], ["O", 0.6619, 0.6138, 0.8738], ["O", 0.8252, 0.3966, 0.2481], ["O", 0.5358, 0.7524, 0.1928], ["O", 0.7043, 0.7994, 0.0237], ["Hf", 0.7274, 0.3993, 0.8586], ["O", 0.6919, 0.5907, 0.1209], ["O", 0.816, 0.618, 0.3104], ["Hf", 0.9757, 0.8175, 0.6339], ["O", 0.5166, 0.2114, 0.1641], ["O", 0.1506, 0.5464, 0.3779], ["O", 0.2355, 0.2575, 0.2958], ["O", 0.3554, 0.402, 0.399], ["O", 0.1128, 0.1553, 0.5982], ["Hf", 0.0462, 0.9518, 0.9134], ["O", 0.2179, 0.8299, 0.1402], ["O", 0.3884, 0.6378, 0.3761], ["O", 0.4881, 0.5137, 0.004], ["O", 0.2203, 0.0334, 0.9154], ["In", 0.5261, 0.5597, 0.7505], ["O", 0.3738, 0.6307, 0.8323], ["O", 0.567, 0.2347, 0.5951], ["In", 0.3342, 0.8931, 0.985], ["O", 0.331, 0.248, 0.6569], ["O", 0.037, 0.2225, 0.4022], ["O", 0.4125, 0.1642, 0.4216], ["O", 0.1541, 0.2191, 0.8235], ["O", 0.4403, 0.8972, 0.5556], ["O", 0.7093, 0.0523, 0.1379]]}, "structure_after_r2scan": {"lattice_angstrom": [[11.324, 0.004, -0.11], [0.004, 11.434, -0.037], [-0.11, -0.037, 11.329]], "sites_fractional": [["O", 0.4037, 0.0414, 0.7373], ["O", 0.0786, 0.2748, 0.0312], ["O", 0.462, 0.5534, 0.578], ["O", 0.647, 0.7332, 0.4545], ["Hf", 0.7864, 0.7558, 0.8569], ["Hf", 0.9735, 0.521, 0.3137], ["Hf", 0.484, 0.2042, 0.7623], ["Hf", 0.6879, 0.5042, 0.2754], ["O", 0.4946, 0.8593, 0.9003], ["O", 0.9499, 0.8459, 0.8096], ["O", 0.0678, 0.6742, 0.6888], ["Hf", 0.5903, 0.9298, 0.1802], ["O", 0.9944, 0.6496, 0.1878], ["O", 0.7715, 0.8482, 0.2456], ["O", 0.0605, 0.0328, 0.2755], ["In", 0.8834, 0.9975, 0.1954], ["Hf", 0.2877, 0.5371, 0.505], ["O", 0.2424, 0.5314, 0.68], ["O", 0.1741, 0.8095, 0.9019], ["Hf", 0.0695, 0.2139, 0.2082], ["O", 0.3158, 0.8522, 0.3483], ["Hf", 0.5017, 0.3377, 0.0326], ["O", 0.0277, 0.389, 0.7297], ["Hf", 0.2561, 0.8832, 0.5116], ["O", 0.97, 0.8982, 0.0637], ["O", 0.4165, 0.9563, 0.1431], ["Hf", 0.3569, 0.7293, 0.2226], ["O", 0.1886, 0.8889, 0.6868], ["O", 0.5582, 0.7447, 0.686], ["O", 0.9236, 0.4865, 0.4841], ["O", 0.1784, 0.3776, 0.5359], ["O", 0.7306, 0.9073, 0.7854], ["O", 0.2927, 0.7174, 0.572], ["Hf", 0.694, 0.3291, 0.5432], ["O", 0.6743, 0.4857, 0.4533], ["O", 0.2211, 0.0462, 0.4421], ["O", 0.8899, 0.4396, 0.9105], ["O", 0.3197, 0.3676, 0.0989], ["O", 0.5426, 0.3662, 0.8355], ["Hf", 0.7476, 0.8872, 0.4324], ["In", 0.7318, 0.2347, 0.182], ["In", 0.5347, 0.0612, 0.4974], ["O", 0.8399, 0.6559, 0.7163], ["In", 0.2202, 0.0708, 0.7314], ["O", 0.9273, 0.9952, 0.6171], ["O", 0.68, 0.3285, 0.0256], ["O", 0.6182, 0.0897, 0.7772], ["O", 0.9455, 0.0799, 0.8477], ["In", 0.9899, 0.3273, 0.5516], ["O", 0.833, 0.2282, 0.5807], ["In", 0.2413, 0.9862, 0.2409], ["Hf", 0.796, 0.0749, 0.7222], ["In", 0.7837, 0.6079, 0.5418], ["O", 0.863, 0.7745, 0.5143], ["O", 0.9032, 0.1769, 0.1611], ["O", 0.686, 0.9894, 0.5735], ["O", 0.7939, 0.2412, 0.8104], ["Hf", 0.5466, 0.9173, 0.7461], ["Hf", 0.2106, 0.3647, 0.7239], ["O", 0.252, 0.5849, 0.1531], ["In", 0.0952, 0.7117, 0.0519], ["Hf", 0.4817, 0.2892, 0.3113], ["O", 0.9079, 0.6835, 0.9716], ["Hf", 0.8251, 0.7104, 0.1431], ["O", 0.7002, 0.4462, 0.6844], ["O", 0.38, 0.7114, 0.0372], ["O", 0.0782, 0.8738, 0.4843], ["In", 0.974, 0.2677, 0.8781], ["O", 0.8606, 0.0141, 0.3847], ["O", 0.2093, 0.1232, 0.1277], ["O", 0.5922, 0.9603, 0.3508], ["Hf", 0.2444, 0.2203, 0.9851], ["Hf", 0.0209, 0.0505, 0.4614], ["O", 0.5367, 0.4295, 0.2173], ["O", 0.0657, 0.3979, 0.2268], ["Hf", 0.4892, 0.7217, 0.5185], ["O", 0.2909, 0.3925, 0.8804], ["O", 0.1462, 0.5896, 0.9105], ["O", 0.6454, 0.2608, 0.3724], ["O", 0.4189, 0.2023, 0.9355], ["Hf", 0.3111, 0.539, 0.9816], ["Hf", 0.2301, 0.7029, 0.753], ["In", 0.9809, 0.5605, 0.8116], ["Hf", 0.5599, 0.6822, 0.0168], ["Hf", 0.2477, 0.2232, 0.4726], ["Hf", 0.2374, 0.4364, 0.254], ["O", 0.6592, 0.6145, 0.8749], ["O", 0.8195, 0.3991, 0.2515], ["O", 0.5346, 0.7543, 0.1908], ["O", 0.7044, 0.8001, 0.0206], ["Hf", 0.7279, 0.3922, 0.8615], ["O", 0.6933, 0.5969, 0.1193], ["O", 0.8203, 0.6241, 0.3107], ["Hf", 0.9852, 0.8234, 0.6321], ["O", 0.5165, 0.2111, 0.1629], ["O", 0.1536, 0.5497, 0.3751], ["O", 0.2341, 0.2601, 0.2982], ["O", 0.3591, 0.407, 0.3945], ["O", 0.1162, 0.1547, 0.5978], ["Hf", 0.0414, 0.9477, 0.9171], ["O", 0.2145, 0.8283, 0.1406], ["O", 0.3921, 0.64, 0.3751], ["O", 0.488, 0.5152, 0.0089], ["O", 0.2131, 0.0317, 0.9191], ["In", 0.53, 0.5569, 0.7482], ["O", 0.3774, 0.6294, 0.8316], ["O", 0.5678, 0.231, 0.6015], ["In", 0.331, 0.8921, 0.9847], ["O", 0.3333, 0.2499, 0.6566], ["O", 0.0352, 0.2225, 0.4016], ["O", 0.4132, 0.1666, 0.4222], ["O", 0.1567, 0.2207, 0.8236], ["O", 0.4437, 0.9026, 0.5589], ["O", 0.7061, 0.054, 0.1415]]}, "run_times": ["r²SCAN and HSE06 on the channel's crystal in our DFT code (4 atoms): 11 s on 16 vCPUs (Intel Xeon).", "melt, quench and vibrations of the glass with PET-MAD, 6 runs (114 atoms): 968 to 2,428 s each on 4 vCPUs (AMD EPYC, Intel Xeon).", "r²SCAN relaxation of the glass in our DFT code, 6 runs (114 atoms): 215 to 693 s each on 16 vCPUs (AMD EPYC, Intel Xeon).", "levels of the glass in our DFT code, once with HSE06 and twice with dielectric-dependent PBE0, 6 runs (114 atoms): 600 to 2,078 s each on 16 vCPUs (AMD EPYC, Intel Xeon).", "melt and quench of the insulator on the channel with PET-MAD, 10 runs (291 atoms): 812 to 2,088 s each on 16 vCPUs (AMD EPYC, Intel Xeon).", "r²SCAN relaxation of the stack in our DFT code, 10 runs (381 atoms): 445 to 1,617 s each on 16 vCPUs (AMD EPYC, Intel Xeon)."]}